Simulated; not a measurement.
{"formula": "C8H14O4", "space_group": "P2_1/c", "property": "effective masses", "method": {"name": "r²SCAN+rVV10 without spin–orbit coupling or phonons, as the bare bands' conductivity masses, averaged over each edge's carriers at 300 K", "program": "The DFT code and BoltzTraP2 26.3.1"}, "notes": ["A carrier's mass is the harmonic mean over directions.", "The distance to the next band is the least at one k-point, among the states within 0.1 eV of the edge.", "A density-of-states mass gives the effective density of states at 300 K, and can lie under the conductivity mass where a band isn't parabolic.", "Values are capped at 50 mₑ. A heavier mass is only rough, and the interpolation's noise can make it far too light.", "Coordinates of k are in the reciprocal axes of the conventional cell.", "The remaining notes are on the crystal's structure and ground state.", "In a crystal of molecules, the gap in r²SCAN+rVV10 was typically 35 to 45% narrower than by G₀W₀ in our tests."], "structure": {"cell": {"a": 4.142, "b": 9.868, "c": 11.065, "beta": 90.96}, "sites": [["C", "4e", 0.1221, 0.0248, 0.0483], ["C", "4e", 0.1742, 0.2128, 0.2716], ["C", "4e", 0.3252, 0.2203, 0.1484], ["C", "4e", 0.3808, 0.1368, 0.6049], ["H", "4e", 0.0463, 0.7271, 0.7251], ["H", "4e", 0.1506, 0.0843, 0.5917], ["H", "4e", 0.1195, 0.1082, 0.2961], ["H", "4e", 0.3425, 0.2544, 0.3387], ["H", "4e", 0.5107, 0.1363, 0.5199], ["H", "4e", 0.5217, 0.0817, 0.6731], ["H", "4e", 0.5482, 0.1618, 0.1467], ["O", "4e", 0.1052, 0.1577, 0.0587], ["O", "4e", 0.3002, 0.55, 0.6046]], "relaxed_in": "r²SCAN+rVV10", "starting_structure": "a measured one from the Crystallography Open Database"}, "values": {"electron_mass_mₑ": 4.2, "electron_masses_by_direction_mₑ": {"along a": 1.4, "along c": "over 50", "along b": "over 50"}, "electron_density_of_states_mass_mₑ": 11, "effective_density_of_conduction_states_at_300_K_per_cm3": 9.1e+20, "conduction_bottom_at": "zone-boundary point k = (0, 0.5, 0.5)", "distance_to_the_next_conduction_band_eV": 0.0, "hole_mass_mₑ": 32, "hole_masses_by_direction_mₑ": {"at 27° from [101]": 18, "along b": 35, "at 22° from [10−1]": "over 50"}, "hole_density_of_states_mass_mₑ": 19, "effective_density_of_valence_states_at_300_K_per_cm3": 2e+21, "valence_top_at": "zone-boundary point k = (0.5, 0, 0)", "distance_to_the_next_valence_band_eV": 0.0}, "ground_state": {"method": "r²SCAN+rVV10", "program": "dft", "energy_above_hull_meV_per_atom": 148, "magnetic_order": "none"}, "notes_on_the_results": {"notes": ["Electrons, whose edge lies at the zone-boundary point k = (0, 0.5, 0.5): 1.42 mₑ along a, 240 along c and 340 along b, with a harmonic mean of 4.22. Their density-of-states mass, with all bands and valleys, is 10.9 mₑ. Two bands meet at the edge, to within 5 meV.", "Holes, whose edge lies at the zone-boundary point k = (0.5, 0, 0): 17.8 mₑ at 27° from [101], 34.8 along b and 100 at 22° from [10−1], with a harmonic mean of 31.6. Their density-of-states mass, with all bands and valleys, is 18.6 mₑ. At the edge's own wavevector, the next band lies 0.06 eV lower. Among the states within 0.1 eV of the edge, that vertical distance falls to zero.", "The remaining notes are on the crystal's structure and ground state.", "Its volume ends 5% smaller than in the measured structure from which it began. The calculation leaves out thermal and zero-point expansion."], "on_the_method": {"known_error": "We have no test on crystals of molecules or on bands as narrow as its electrons' and holes', whose masses depend strongly on the functional, and whose real carriers often hop as small polarons."}}, "run_times": {"this_property": ["r²SCAN+rVV10 single point with band energies, 6 runs (52 atoms, 20 k-points): from 7 s (bands at 1 k-point) to 73 s (bands at 320 k-points) on 16 vCPUs, summing to 2.5 min.", "BoltzTraP2, band interpolation and Boltzmann transport (52 atoms, 4 bands, 238 irreducible k-points): 3 s on 4 vCPUs (AMD EPYC).", "Together these used 41 vCPU-minutes."]}}